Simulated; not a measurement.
{"formula": "SrIn3Sn", "space_group": "Cmcm", "property": "plasma frequency and Fermi velocity", "method": {"name": "r²SCAN", "program": "The DFT code and BoltzTraP2 26.3.1", "known_error": "In our tests on 28 metals, its plasma frequencies missed the measured ones by 13% in the median and were mostly too high, most of all in the magnets Fe and FeSn, at 1.7 and 2.6 times the measured."}, "notes": ["BoltzTraP2 interpolated the bands from 815 irreducible k-points. The sums over the Fermi surface are at 300 K, without spin–orbit coupling. The plasma frequency is Drude's, unscreened. All electrons are taken to have one mean free path λ, which isn't calculated. Correlations that make electrons heavier are left out.", "The remaining notes are on the crystal's structure and ground state.", "r²SCAN puts grey tin, the reference for Sn, about 0.1 eV per atom too far below white tin, the metal (against the real difference in Mehl et al., arXiv:2010.07168). So a metal's formation energy can be about 0.1 eV too high for each Sn atom, as our fit to measured intermetallics also finds, with a wide scatter. That changes its energy above the hull only where elemental Sn is a competing phase."], "values": {"plasma_frequency_eV": 4.95, "rms_fermi_velocity_1e5_m_per_s": 9.72, "resistivity_times_mean_free_path_1e-16_ohm_m2": 21.3, "lowest_plasma_frequency_eV": 2.41, "highest_plasma_frequency_eV": 5.93, "resistivity_times_mean_free_path_along_best_axis_1e-16_ohm_m2": 16.1, "resistivity_times_mean_free_path_along_worst_axis_1e-16_ohm_m2": 59.9}, "structure": {"cell": {"a": 7.328, "b": 11.528, "c": 7.164}, "sites": [["Sr", "4c", 0, 0.2364, 0.25], ["In", "4c", 0, 0.6346, 0.25], ["In", "8e", 0.2636, 0, 0], ["Sn", "4c", 0, 0.8784, 0.25]], "relaxed_in": "r²SCAN", "starting_structure": "a calculated one from the Alexandria database"}, "ground_state": {"method": "r²SCAN", "program": "dft", "energy_above_hull_meV_per_atom": 46, "magnetic_order": "none"}, "notes_on_the_results": {"notes": ["The plasma frequency is 5.93 eV along c, 5.71 along a and 2.41 along b, with a root mean square of 4.95. On their own k-mesh, these sums have 0.30 states per eV and atom at the Fermi level.", "The resistivity times λ is 16.1 × 10⁻¹⁶ Ω m² along c, 16.2 along a and 59.9 along b, with a harmonic mean of 21.3."]}, "run_times": {"this_property": ["r²SCAN single point with band energies, 7 runs (10 atoms, 144 k-points): from 10 s (bands at 48 k-points) to 31 s (bands at 815 k-points) on 16 vCPUs (AMD EPYC), summing to 2.3 min.", "BoltzTraP2, band interpolation and Boltzmann transport, 4 runs (10 atoms, 5 bands): from 8 s (48 irreducible k-points) to 13 s (815 irreducible k-points) on 4 vCPUs (AMD EPYC), summing to 43 s.", "Together these used 39 vCPU-minutes."]}}